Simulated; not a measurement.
{"formula": "SrRhAl6", "space_group": "P4/mmm", "property": "relaxed structure and formation energy", "method": {"name": "r²SCAN", "program": "dft", "known_error": "On alloys and other crystals with few anions or none in our tests, it missed measured formation enthalpies by 0.05 eV per atom and volumes by 1.5% on average. Its competing phases and elements may have used any of our builds. Put on one zero, their energies agreed within 0.13 meV per atom in nine of ten, but about one magnetic run in fifty ended in another state."}, "notes": ["A learned potential took the relaxation's first steps, and DFT finished it. No distortion of lower symmetry was looked for, except any that an order of spins or orbitals brings, so the crystal may be unstable against one.", "The hull is built from a list of measured and predicted phases of these elements, in the same method. Most of those were relaxed by a learned potential and then loosely by DFT, which in a few left the potential's cell as it was.", "In our tests the cohesive energies of 22 transition metals missed by 0.4 eV per atom on average, and a compound carries its elements' errors in proportion.", "The states at the Fermi level are averaged over about 0.1 eV.", "A label such as Al1 counts that element's sites, in the structure's order.", "The formation energy is relative to fcc Sr (ferromagnetic in r²SCAN, unlike the real metal; the moments lower that metal by about 8 meV per Sr atom), fcc Rh and fcc Al.", "Our list of phases has no other structure of this formula, so none was compared."], "values": {"formation_energy_eV_per_atom": -0.46, "energy_above_hull_meV_per_atom": 55, "cohesive_energy_eV_per_atom": 4.06, "band_gap_eV": 0.0, "states_at_fermi_level_per_eV_per_atom": 0.32, "unenhanced_sommerfeld_coefficient_mJ_per_K2_per_mol_of_atoms": 0.76, "density_g_per_cm3": 3.71, "volume_Å3_per_atom": 19.71, "magnetic_order": "none", "dimensions_of_bonding": 3, "is_polar": false, "nearest_neighbours_Å": {"Rh–Al": 2.54, "Al–Al": 2.58, "Sr–Al": 3.3}, "neighbours": {"Sr": "16 Al (8 at 3.30 and 8 at 3.62 Å)", "Rh": "8 Al at 2.54 Å [cube]", "Al1": "5 Al (1 at 2.58 and 4 at 2.70 Å) and 4 Sr at 3.30 Å", "Al2": "2 Rh at 2.54 Å, 7 Al (2 at 2.70, 1 at 2.72 and 4 at 3.04 Å) and 2 Sr at 3.62 Å"}, "lowest_mixture_of_other_formulas": [{"formula": "SrRh2Al8", "space_group": "Pbam", "share_of_atoms": 0.688, "formation_energy_eV_per_atom": -0.63, "structure_is_by_analogy": true}, {"formula": "SrAl4", "space_group": "I4/mmm", "share_of_atoms": 0.312, "formation_energy_eV_per_atom": -0.26, "structure_is_from": "the Materials Project"}], "energy_above_that_mixture_meV_per_atom": 55}, "structure": {"cell": {"a": 4.292, "c": 8.56}, "sites": [["Sr", "1a", 0, 0, 0], ["Rh", "1b", 0, 0, 0.5], ["Al", "2h", 0.5, 0.5, 0.1506], ["Al", "4i", 0, 0.5, 0.341]], "relaxed_in": "r²SCAN", "before_relaxation": {"source": "a calculated one from the Alexandria database", "space_group": "P4/mmm", "cell": {"a": 4.311, "c": 8.577}, "sites": [["Sr", "1a", 0, 0, 0], ["Rh", "1b", 0, 0, 0.5], ["Al", "2h", 0.5, 0.5, 0.1499], ["Al", "4i", 0, 0.5, 0.3394]]}}, "notes_on_the_results": {"notes": ["No moments survive from a start with parallel spins."]}, "run_times": {"relaxation_and_ground_state": ["The learned potential PET-MAD, first guess at the structure, which DFT may not use (8 atoms): 10 s on 4 vCPUs (AMD EPYC).", "r²SCAN single point, 4 runs (8 atoms): from 5 s (192 k-points, light settings) to 11 s (512 k-points) on 4 vCPUs, summing to 32 s.", "r²SCAN relaxation (8 atoms, 216 k-points, 5 steps): 10 s on 4 vCPUs (Intel Xeon).", "r²SCAN relaxation (8 atoms, 512 k-points, 5 steps): 8 s on 16 vCPUs (AMD EPYC).", "r²SCAN single point with band energies (8 atoms, 294 k-points, bands at 148 k-points): 11 s on 4 vCPUs (AMD EPYC).", "Together these used 6.3 vCPU-minutes."]}}